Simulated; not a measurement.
{"formula": "Mg6ZnSn", "space_group": "P4/mmm", "property": "orbital make-up of the electronic states", "method": {"name": "r²SCAN, with Löwdin's projections of the states", "program": "our DFT code", "known_error": "In our tests on 61 crystals, our DFT code and VASP agreed within 0.05 eV on a centre and 1 point on a share nine times in ten, but another choice of orbitals often changes a share by 10 to 60% of itself, and typically moves a centre by 0.1 eV, or by 0.3 for an early metal's d and 0.7 for a metal's p."}, "notes": ["Our DFT code projects the states on free atoms' orbitals, made orthogonal by Löwdin's method, and our own script averages over energy, so counts and shares are approximate.", "A shell's centre is the mean energy of the middle 80% of its filled states, over all its element's atoms, and its marks are the means around their 10% and 90% points. Its count includes its share of the bonds, so a formally empty shell has one too.", "In our tests against measurement (in arXiv:1505.05245 and arXiv:2007.11150), r²SCAN put the d states of Zn and Cd 1.6 to 3.2 eV too high.", "Energies are from the Fermi level, and states are counted down to −17 eV. A shell may have gaps between its marks, so its centre is a mean and needn't be a level. Weight in a distant band can pull a mark far out, and the centre too.", "Densities of states are of both spins, and are converged to about 5%, except beside narrow peaks and in dips. Those at the Fermi level are averaged over about 0.1 eV, so beside a steep edge they take in its tail.", "These states are calculated without spin–orbit coupling, which would split Sn 5p."], "caution": "Some of these results are doubtful; see the notes after them.", "structure": {"cell": {"a": 4.382, "c": 8.757}, "sites": [["Mg", "1a", 0, 0, 0], ["Mg", "1b", 0, 0, 0.5], ["Mg", "4i", 0, 0.5, 0.2392], ["Zn", "1c", 0.5, 0.5, 0], ["Sn", "1d", 0.5, 0.5, 0.5]], "relaxed_in": "r²SCAN", "starting_structure": "a calculated one from the Alexandria database"}, "values": {"filled_shells": {"Zn 3d": {"electrons_per_atom": 10.0, "centre_eV": -7.37, "lower_mark_eV": -7.4, "upper_mark_eV": -7.3}, "Sn 5s": {"electrons_per_atom": 1.8, "centre_eV": -7.51, "lower_mark_eV": -9.1, "upper_mark_eV": -3.2}, "Sn 5p": {"electrons_per_atom": 4.2, "centre_eV": -2.77, "lower_mark_eV": -5.2, "upper_mark_eV": -0.7}}, "states_at_the_fermi_level_per_eV_per_atom": 0.37, "mean_states_per_eV_per_atom_in_ranges_from_the_fermi_level": {"−1.5 to 0 eV": 0.36, "−0.3 to 0 eV": 0.37, "0 to 0.3 eV": 0.35, "0 to 1.5 eV": 0.35}, "shares_at_the_fermi_level_percent": {"Sn 5p": 14, "Sn 5s": 1, "the rest": 85}, "states_at_the_fermi_level_per_eV_per_atom_of_its_element": {"Zn 3d": 0.006, "Sn 5s": 0.036, "Sn 5p": 0.41}}, "ground_state": {"method": "r²SCAN", "program": "our DFT code", "energy_above_hull_meV_per_atom": 58, "magnetic_order": "none"}, "notes_on_the_results": {"notes": ["Within 1.5 eV of the Fermi level the density of states, per eV and atom and averaged over about 0.1 eV, is highest (0.38) at +0.95 eV. Within 1.5 eV of the Fermi level it is lowest (0.29) at +1.35 eV.", "The rest of the states lies in shells that aren't named, such as most elements' outer s, or in no orbital, as between the atoms. At the Fermi level it is so large that the named shells are a poor description. Most metals' empty p shells aren't projected on, so their neighbours' counts and shares take in part of that weight.", "The remaining notes are on the crystal's structure and ground state.", "Learned potentials relaxed some other structures of this formula and put them higher, and DFT didn't calculate them, so one may still be lower."]}, "run_times": {"this_property": ["Our DFT code, r²SCAN single point with density of states (8 atoms, 256 k-points, 1,800-point k-mesh for the density of states): 10 s on 16 vCPUs (AMD EPYC)."]}}